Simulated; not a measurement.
{"fragment": "cyclo[C(O)CHCHCHCHCH]", "formula": "C6H5O", "face": "Rh(100)", "about": "Part of a network of reactions for the thermal atomic layer deposition of Rh on itself. The slab was cut from the crystal at rev-vdW-DF2's lattice (a = 3.811 Å), and is 7.6 Å thick, with its lowest 60% of atoms held. In rev-vdW-DF2 its surface energy is 14% above that of the lowest face that was tried, (111). In rev-vdW-DF2's tests of this slab with Cl, CO and an adatom, a finer k-mesh than the energies' moved an energy of adsorption by up to 0.01 eV (0.6%), a wider cell (where the site was the same) by 0.007 eV (0.4%), and more held layers by 0.02 eV (1.1%), where the percentages are of those energies' mean size.", "method": "Plane-wave PAW DFT. rev-vdW-DF2 made the structures and vibrations, from starts that learned potentials proposed, and r²SCAN+rVV10, optB88-vdW and RPBE are single points on those structures. optB88-vdW is close kin to rev-vdW-DF2, so their agreement shows little, and RPBE has no dispersion, so it binds large fragments too weakly. A star marks what is adsorbed. Each fragment is alone in its cell on a clean face, where a film that grows is crowded and rough. Energies are electronic, with no zero-point energy unless they say so. The slab is Rh80, with its lowest 48 atoms held, in a cell of 1.16 nm² by 22.5 Å, with a dipole correction. Its k-mesh is 2×2 shifted for structures and 3×3 for energies, which are extrapolated from a Gaussian smearing of 0.2 eV. Each energy had a search for lower electronic states. rev-vdW-DF2's also tested for a magnet, and the other methods have spin only where it found one. Free molecules and solids were relaxed in rev-vdW-DF2 too, in cells and meshes of their own, and each method has one cutoff for them and the slab. Atoms count as bonded within 1.22 times the sum of their covalent radii plus 0.1 Å, and hollows of different stacking aren't told apart. Wavenumbers are with the slab held still, so by the reduced mass the stretch of a bond to one of its atoms is too low, by up to about half where that atom is much the lighter.", "search": "The learned potential PET-MAD relaxed 112 starts, which were made by docking it at random sites. It then tried 96 changes to the lowest. Another learned potential relaxed 144 more starts. DFT relaxed 4 of the proposed structures.", "known_errors": ["Against 9 binding energies of H, O and small molecules on Ru, Rh and Ir, derived from measurements, the mean absolute error was 0.33 eV (29% of the mean size) in rev-vdW-DF2, 0.49 (43%) in r²SCAN+rVV10, 0.33 (29%) in optB88-vdW and 0.29 (25%) in RPBE. In rev-vdW-DF2, all of them were too strong. RPBE's error is mostly that of NH₃ and two alkanes, which it binds too weakly or not at all. In rev-vdW-DF2, 7 differences between them of over 0.2 eV (0.61 on average) were 25% off, and 100% had the right sign. So rev-vdW-DF2 missed our pass mark (0.2 eV and 25%, with differences under 50% off and 85% right in sign). Trends between faces are barely tested. No measured case had a halogen, a precursor or a large ligand, or was on Mo or a compound.", "A random 75 early fragments were searched again, about three times as hard and from another seed. In rev-vdW-DF2 that found a state over 0.1 eV lower (3% of a mean formation energy) in 6 of them, by at most 0.8 eV. The larger ones among them had had about 50 to 65 starts on PET-MAD, where later ones have 112."], "first_starts_that_became_something_else_on_PET-MAD": {"cyclo[C(O)CCHCHCHCH]* + H*": 4, "cyclo[C(O)CHCCHCHCH]* + H*": 3, "cyclo[C(O)CHCHCCHCH]* + H*": 2}, "formation_energy_eV": {"reaction": "H2O(g) + 6 CH4(g) → cyclo[C(O)CHCHCHCHCH]* + 10.5 H2(g)", "rev-vdW-DF2": 4.47, "r²SCAN+rVV10": 4.95, "optB88-vdW": 4.5, "RPBE": 7.17, "range": "2.70 eV, 51% of their mean size (0.48 eV without RPBE)", "signs": "agree"}, "in_rev-vdW-DF2": {"bonded": "O to 2 Rh; C to 2 Rh (×2); C to 1 Rh (×4)", "bonds_to_the_slab_Å": {"O1–Rh(s)": [2.28, 2.28], "C2–Rh(s)": [2.44, 2.44], "C3–Rh(s)": [2.08], "C5–Rh(s)": [2.26], "C7–Rh(s)": [2.48, 2.48], "C9–Rh(s)": [2.26], "C11–Rh(s)": [2.08]}, "own_bonds_Å": {"O1–C2": 1.35, "C2–C3": 1.46, "C3–C5": 1.46, "C5–C7": 1.44, "C7–C9": 1.44, "C2–C11": 1.46, "C9–C11": 1.46}, "bader_charge_e": -0.54, "bader_charges_e": {"O1": -1.01, "C2": 0.56, "C3": -0.09, "C5": -0.08, "C7": -0.08, "C9": -0.08, "C11": -0.09}, "work_function_eV": {"clean": 5.37, "with_it": 4.64}, "d_band_centre_of_the_bonded_atoms_when_clean_eV": -1.69, "largest_move_of_a_slab_atom_Å": 0.13, "wavenumbers_cm-1": "65 104 119 234 256 334 424 438 485 499 514 554 625 719 754 762 820 825 855 902 947 956 1076 1117 1131 1206 1282 1330 1343 1379 1399 3033 3034 3053 3056 3095", "poses_and_their_eV_above_it_on_the_structures_mesh": [["O to 2 Rh; C to 2 Rh (×2); C to 1 Rh (×4)", 0.0], ["O to 1 Rh; C to 1 Rh (×6)", 0.04], ["O to 1 Rh; C to 1 Rh (×6)", 0.22]], "structure_Å": "O1 0.00 0.00 1.75; C2 0.00 -1.34 1.85; C3 -1.26 -2.07 2.02; H4 -2.10 -1.52 2.45; C5 -1.25 -3.53 2.12; H6 -2.12 -4.00 2.58; C7 0.00 -4.25 2.16; H8 0.00 -5.26 2.58; C9 1.24 -3.53 2.12; H10 2.12 -4.00 2.58; C11 1.25 -2.07 2.02; H12 2.09 -1.52 2.45; Rh(s) 1.37 0.76 0.09; Rh(s) -1.37 0.76 0.09; Rh(s) 1.41 -1.93 -0.05; Rh(s) -1.41 -1.93 -0.05; Rh(s) -1.37 -4.59 0.12; Rh(s) 1.37 -4.59 0.12"}, "run_times": ["a search for a fragment's poses with the learned potential PET-MAD (92 atoms): 961 s on 16 vCPUs (Intel Xeon).", "relaxations with a learned potential, and not DFT (92 atoms): 26 s on one shared H100.", "rev-vdW-DF2 relaxation of a slab, 5 runs (80 to 92 atoms): 67 to 148 s each on 16 vCPUs (AMD EPYC, Intel Xeon).", "rev-vdW-DF2 single point on a slab, with a search for lower electronic states, 4 runs (80 to 92 atoms): 26 to 781 s each on 16 vCPUs (AMD EPYC, Intel Xeon).", "r²SCAN+rVV10 single point on a slab, with a search for lower electronic states, 2 runs (80 to 92 atoms): 309 to 509 s each on 16 vCPUs (Intel Xeon).", "optB88-vdW single point on a slab, with a search for lower electronic states, 2 runs (80 to 92 atoms): 58 to 98 s each on 16 vCPUs (AMD EPYC, Intel Xeon).", "RPBE single point on a slab, with a search for lower electronic states, 2 runs (80 to 92 atoms): 41 to 144 s each on 16 vCPUs (Intel Xeon).", "rev-vdW-DF2 force constants of an adsorbate by finite differences in the DFT code, 2 runs (92 atoms): 651 to 1,164 s each on 16 vCPUs (AMD EPYC, Intel Xeon)."]}